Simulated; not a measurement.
{"formula": "Li6CrF12", "space_group": "R-3", "property": "relaxed structure and formation energy", "method": {"name": "r²SCAN", "program": "dft", "known_error": "On oxides and halides in our tests, it missed measured formation enthalpies by 0.07 eV per atom and volumes by 1% on average. Its competing phases and elements may have used any of our builds. Put on one zero, their energies agreed within 0.13 meV per atom in nine of ten, but about one magnetic run in fifty ended in another state."}, "notes": ["A learned potential took the relaxation's first steps, and DFT finished it. No distortion of lower symmetry was looked for, except any that an order of spins or orbitals brings, so the crystal may be unstable against one.", "The hull is built from a list of measured and predicted phases of these elements, in the same method. Most of those were relaxed by a learned potential and then loosely by DFT, which in a few left the potential's cell as it was.", "In our tests the cohesive energies of 22 transition metals missed by 0.4 eV per atom on average, and a compound carries its elements' errors in proportion.", "A label such as F1 counts that element's sites, in the structure's order.", "The formation energy is relative to bcc Li, antiferromagnetic bcc Cr and F₂ molecules.", "Our list of phases has no other structure of this formula, so none was compared."], "caution": "Some of these results are doubtful; see the notes after them.", "structure": {"cell": {"a": 8.737, "c": 8.576}, "sites": [["Li", "18f", -0.0044, 0.221, 0.6098], ["Cr", "3a", 0, 0, 0], ["F", "18f", 0.0027, 0.1631, 0.8826], ["F", "18f", -0.0039, 0.2115, 0.382]], "relaxed_in": "r²SCAN", "before_relaxation": {"source": "a calculated one from the Alexandria database", "space_group": "R-3", "cell": {"a": 9.012, "c": 8.734}, "sites": [["Li", "18f", 0.0066, 0.2268, 0.6219], ["Cr", "3a", 0, 0, 0], ["F", "18f", 0.006, 0.1672, 0.8825], ["F", "18f", 0.0059, 0.2126, 0.3891]]}}, "values": {"formation_energy_eV_per_atom": -2.723, "energy_above_hull_meV_per_atom": 68, "cohesive_energy_eV_per_atom": 3.96, "band_gap_eV": 0.69, "gap_is_direct": false, "least_direct_gap_eV": 0.72, "density_g_per_cm3": 2.83, "volume_Å3_per_atom": 9.95, "magnetic_order": "none", "dimensions_of_bonding": 3, "is_polar": false, "nearest_neighbours_Å": {"Cr–F": 1.74, "Li–F": 1.91}, "neighbours": {"Li": "6 F (4 at 1.91 to 1.96 and 2 at 2.24 to 2.40 Å)", "Cr": "6 F at 1.74 Å [CrF₆ octahedron]", "F1": "1 Cr at 1.74 Å and 2 Li at 2.24 and 2.40 Å", "F2": "4 Li (2 at 1.91 and 2 at 1.96 Å)"}, "shortest_distances_of_other_pairs_Å": {"Li–Li": 2.68, "Li–Cr": 3.55}, "lowest_mixture_of_other_formulas": [{"formula": "LiF", "space_group": "Fm-3m", "share_of_atoms": 0.632, "formation_energy_eV_per_atom": -3.171, "structure_is_from": "the Materials Project"}, {"formula": "CrF6", "space_group": "R-3", "share_of_atoms": 0.368, "formation_energy_eV_per_atom": -2.14, "structure_is_from": "the Materials Project"}], "energy_above_that_mixture_meV_per_atom": 68}, "notes_on_the_results": {"notes": ["With a gap as narrow as this crystal's, r²SCAN can put the wrong valley lowest, as it does in Ge.", "Through its 6 F, Li shares edges with 5 Li, and corners with 4 Li (Li–F–Li 124 to 141°) and 2 Cr. Through its 6 F, Cr shares corners with 12 Li.", "The relaxed crystal is itself among the listed phases, one from Alexandria.", "No lower state came from starting with parallel spins. The first, coarse run had moments, which died in the relaxation.", "The band gap is indirect, from Γ to the zone-boundary point k = (0.5, 0, 0.5). The least direct gap lies at Γ. Here k is in the reciprocal axes of the conventional cell.", "At its size, the gap in r²SCAN is typically 20 to 40% too narrow, by our tests, and can be under half the real one."]}, "run_times": {"relaxation_and_ground_state": ["The learned potential PET-OMat, first guess at the structure, which DFT may not use (19 atoms): 19 s on 4 vCPUs (AMD EPYC).", "r²SCAN single point, 3 runs (19 atoms): from 10 s (81 k-points, light settings) to 24 s (54 k-points, spin-polarised) on 4 vCPUs (Intel Xeon), summing to 55 s.", "r²SCAN single point, 2 runs (19 atoms): 7 s (250 k-points) and 10 s (432 k-points) on 16 vCPUs (Intel Xeon).", "r²SCAN relaxation, 2 runs (19 atoms, 100 k-points, spin-polarised, 8 steps): 17 to 21 s each on 16 vCPUs (Intel Xeon).", "r²SCAN single point with band energies (19 atoms, 128 k-points, bands at 109 k-points): 11 s on 16 vCPUs (Intel Xeon).", "r²SCAN single point with band energies (19 atoms, 128 k-points, bands at 25 k-points): 19 s on 4 vCPUs (Intel Xeon).", "Together these used 24 vCPU-minutes."]}}